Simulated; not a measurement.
{"formula": "Hf3N4", "space_group": "I-43d", "property": "point defect", "of": {"defect": "Nb on Hf's site"}, "method": {"name": "r²SCAN supercell at one k-point, searched from several starting structures in PBEsol, relaxed in VASP, given its energies by single points in our DFT code, corrected for its size, and set against HSE06's band edges", "program": "VASP 6.6.1 for the supercells' structures, with our DFT code for their energies, our DFT code for the band edges and the permittivity, our DFT code for the search for higher spins, and pydefect 0.10.1 for the correction", "known_error": "Twenty donors' levels were 0.15 eV from measured ones on average, but the seven deeper than 0.1 eV were 0.4 off and the worst 1.4; formation energies were 0.5 eV off for Schottky and Frenkel pairs, nearly all in halides, and a like calculation of neutral oxygen vacancies was 0.8 eV off. All those tests but the oxygen vacancies' had VASP's energies for the supercells, and not our DFT code's. For those energies the cells weren't relaxed again in our DFT code, which would usually change the energies only slightly."}, "notes": ["Where Nb has a partly filled d or f shell, its levels are less sure, since r²SCAN misplaces such a shell.", "Only the nearest neighbours are listed, so longer bonds may be left out.", "The remaining notes are on the crystal's structure and ground state.", "The measured crystal that matches it was made under high pressure, and may be only metastable at normal pressure.", "A real form can lie above another if it is made at high pressure or temperature. DFT can also misrank two forms, as r²SCAN puts rutile above anatase, and hcp Co above bcc.", "The gap in r²SCAN is typically 20 to 30% too narrow, by our tests.", "With spin–orbit coupling a gap in r²SCAN is usually too narrow, so it needn't be nearer the real one than the gap without."], "caution": "Some of these results are doubtful; see the notes after them.", "structure": {"cell": {"a": 6.708}, "sites": [["Hf", "12a", 0.375, 0, 0.25], ["N", "16c", 0.0649, 0.0649, 0.0649]], "relaxed_in": "r²SCAN", "starting_structure": "a measured one from the Crystallography Open Database"}, "values": {"host_band_gap_eV": 1.95, "stable_charges": [1, 0], "transition_levels": [{"charges": "+1/0", "above_valence_band_eV": 1.91, "below_conduction_band_eV": 0.04}], "formation_energy_with_fermi_level_at_valence_band_top_eV": {"+1": -0.58, "0": 1.33, "-1": 3.34, "-2": 5.54, "-3": 7.7}, "formation_energy_with_fermi_level_in_mid_gap_eV": 0.39, "growth_for_these_energies": {"chemical_potentials_from_elements_at_0_K_eV": {"Nb": -2.87, "Hf": -4.17}, "in_equilibrium_with": ["solid Hf₄N₅ from Alexandria", "solid Nb₃N₅ from the Materials Project"]}, "unpaired_electrons": {"+1": 0, "0": 1}}, "ground_state": {"method": "r²SCAN", "program": "our DFT code", "energy_above_hull_meV_per_atom": 87, "magnetic_order": "none"}, "notes_on_the_results": {"notes": ["Charges from +1 to −3 were calculated, in a supercell of 56 atoms whose images lie 9.5 Å apart. There, at one mean-value k-point, away from Γ, VASP relaxed 18 defect structures with PBEsol, and then, with r²SCAN, the best at each charge that the defect held. A relaxation stops, often at its first step in the second functional, once it is predicted to gain under 4 meV more in the first or 8 meV in the second, and that gain is counted. One that runs out of steps may have up to 50 meV left. The size correction (after Kumagai and Oba) uses a static permittivity of 41.", "Aligned by the mean electrostatic potential, HSE06's valence-band top lies 0.41 eV below r²SCAN's, and its conduction-band bottom 0.18 eV above r²SCAN's, whose gap is 1.36 eV with the supercell's settings. These values leave out spin–orbit coupling, which narrows the ground state's gap by 0.11 eV. Unless it is said below, a deep level stays put while those edges move, so its depth changes by that edge's shift.", "The formation energies and levels are from single points in our DFT code with r²SCAN, at the same k-point, on the structures that VASP relaxed: the perfect cell's and the defect's at charges of +1, 0, −1, −2 and −3. The elements' energies are our DFT code's too, as the chemical potentials are. The structures, the spins and the orbitals that decide which states count are VASP's. So are r²SCAN's own gap and band edges above.", "No negative state was found to be stable in the gap (though the crossing (0/−1) lies only 0.06 eV inside the conduction band).", "At a charge of +1, it has 8 N at 2.14 to 2.44 Å, where Hf had 8 N at 2.19 to 2.46 Å. At a charge of 0, with one unpaired electron and 66% of the atoms' spin on one Nb, it has 8 N at 2.21 to 2.43 Å, where Hf had 8 N at 2.19 to 2.46 Å.", "By these energies the crystal can't form from N₂ at 1000 K and 1 bar (−1.03 eV for N), so the growth that needs the least of that gas is taken, whether or not it is the best.", "Where a closed shell's last filled and first empty orbitals lay close in energy and were at least partly localised, our DFT code relaxed it in r²SCAN both without spin and as a triplet. For the charge of −1, where they lay 0.55 eV apart, the triplet was then relaxed in VASP too, and there it lies 0.09 eV lower than the closed shell, and so takes its place. So the spin at −1 is unsure in r²SCAN. No state with opposed spins and no net moment was sought.", "With the Fermi level less than 0.58 eV above the valence-band top its energy is below zero, so it would form until it had pushed the Fermi level back.", "The remaining notes are on the crystal's structure and ground state.", "The crystal lies 87 meV per atom above another structure of this formula, one from OQMD in space group C2/m."]}, "run_times": {"this_property": ["Our DFT code, HSE06 single point with band energies (14 atoms, 5×5×5 k-mesh, bands at 1 k-point): 54 s on 16 vCPUs (AMD EPYC).", "Our DFT code, r²SCAN single point with band energies (14 atoms, 5×5×5 k-mesh, bands at 4 k-points): 10 s on 4 vCPUs (AMD EPYC).", "Our DFT code, r²SCAN DFPT Γ-point phonons, permittivity and Born charges with their ground state (14 atoms, 6×6×6 k-mesh, further k-points of its own for the field's response): 65 s on 16 vCPUs (AMD EPYC).", "pydefect, finite-size charge corrections, 21 runs: 2 to 3 s each on 4 vCPUs, summing to 54 s.", "Our DFT code, r²SCAN relaxation of a supercell's atoms, to compare its spins, 2 runs (56 atoms, 1 k-point): 47 s (2 steps) and 3.5 min (spin-polarised, 5 steps) on 4 vCPUs (Intel Xeon).", "Our DFT code, r²SCAN single point, 6 runs (56 atoms, 1 k-point): from 14 s to 38 s (both of those: charged cell) on 4 vCPUs (Intel Xeon), summing to 3.0 min.", "Its runs, timed or not, include those on the perfect crystal, and any on an element, but not those behind its hull of competing phases."]}}